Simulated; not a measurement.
{"formula": "ZnCoSi2O6", "space_group": "Pbca", "property": "magnetic ground state among collinear orders", "method": {"name": "r²SCAN+U (U = 2.3 eV on Co)", "program": "dft", "known_error": "On oxides and halides with a U in our tests, it told rightly whether a magnet has a net moment or is an antiferromagnet in 158 of 184, missed measured ordered moments by 0.3 μB on average, and gave an order to 10 of 11 that really have none. Its competing phases and elements may have used any of our builds. Put on one zero, their energies agreed within 0.13 meV per atom in nine of ten, but about one magnetic run in fifty ended in another state."}, "notes": ["The moments are spins alone, and a site's is that within a sphere whose radius is about 0.4 of its atom's shortest bond.", "A label such as O1 counts that element's sites, in the structure's order.", "In our tests on oxides, the gap in r²SCAN with a U missed measured ones by 0.5 eV on average, and was about as often too wide as too narrow."], "caution": "Some of these results are doubtful; see the notes after them.", "values": {"magnetic_order": "antiferromagnetic", "kind_of_order_is_decided_in_this_method": false, "net_moment_μB_per_formula_unit": 0.0, "site_moments_μB": {"Co": [2.57, -2.57], "O1": [0.03, -0.03], "O2": [0.03, -0.03], "O6": [0.03, -0.03]}, "list_of_orders": [{"order": "the ground state's order (spins opposed in all of the Co–Co pairs at 4.73 Å and all at 4.98 Å)", "energy_meV_per_magnetic_atom": -0.8}, {"order": "spins opposed in all of the Co–Co pairs at 4.73 Å and none at 4.98 Å", "energy_meV_per_magnetic_atom": -0.7}, {"order": "spins opposed in 3/4 of the Co–Co pairs at 4.73 Å and 3/4 at 4.98 Å", "energy_meV_per_magnetic_atom": -0.6}, {"order": "spins opposed in all of the Co–Co pairs at 4.73 Å and half at 4.98 Å", "energy_meV_per_magnetic_atom": -0.6}, {"order": "parallel spins", "energy_meV_per_magnetic_atom": 0}]}, "structure": {"cell": {"a": 5.198, "b": 18.302, "c": 8.938}, "sites": [["Zn", "8c", 0.1274, 0.1242, 0.1523], ["Co", "8c", 0.1367, 0.1232, 0.5126], ["Si", "8c", 0.0543, 0.7284, 0.6595], ["Si", "8c", 0.2043, 0.0269, 0.8357], ["O", "8c", 0.041, 0.6832, 0.1611], ["O", "8c", 0.0574, 0.691, 0.4976], ["O", "8c", 0.098, 0.5523, 0.698], ["O", "8c", 0.1722, 0.1971, 0.73], ["O", "8c", 0.1917, 0.5675, 0.9822], ["O", "8c", 0.2052, 0.5618, 0.3401]], "relaxed_in": "r²SCAN+U (U = 2.3 eV on Co)", "starting_structure": "a calculated one from the Materials Project"}, "ground_state": {"method": "r²SCAN+U", "program": "dft", "energy_above_hull_meV_per_atom": 25}, "notes_on_the_results": {"notes": ["By their coarse meshes of k-points, the list's energies can be several meV off.", "The lowest orders that were compared lie within 1 meV per magnetic atom of each other, so in this method the crystal would order only below about 10 K, if at all, unless other pairs of spins couple more strongly.", "Started from a learned potential's guess instead, DFT relaxes the crystal into another form, with space group Pbca and 11.04 Å³ per atom, which is 10 meV per atom lower. That form is antiferromagnetic, with moments of up to 2.62 μB within atomic spheres.", "Another structure of this formula, one from the Materials Project in space group C2/c, lies 13 meV per atom below the crystal.", "The magnetic order is undecided, since the lowest states are too close to rank with confidence. One of them has a net moment of 0.7 μB per formula unit, and the values are for another. Spins are opposed in all of the Co–Co pairs at 4.73 Å and in all at 4.98 Å. The spins form (100) layers 1.2 to 1.4 Å apart, two up and two down.", "This is the lowest state found from 31 collinear starts. The list's distances and energies, per Co, are from rougher runs with fewer k-points, on the structure relaxed from parallel spins. With the full k-points, and relaxed only where that promised a gain, this state lies 0.8 meV per Co below parallel spins. Relaxing this order promised next to no gain, so its structure is the one to which the parallel start relaxed. In the rougher runs, an opposed order at −0.1 meV per Co has a gap in r²SCAN+U that is 0.07 eV wider than parallel spins'. The list leaves out further states, from −0.6 up.", "The electrons with a U may settle in several states, and this is the lowest that a search found in this cell."]}}